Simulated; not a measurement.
{"formula": "Nb2SeS3", "space_group": "R-3m", "property": "orbital make-up of the electronic states", "method": {"name": "r²SCAN+rVV10, with Löwdin's projections of the states", "program": "our DFT code", "known_error": "In our tests on 61 crystals, our DFT code and VASP agreed within 0.05 eV on a centre and 1 point on a share nine times in ten, but another choice of orbitals often changes a share by 10 to 60% of itself, and typically moves a centre by 0.1 eV, or by 0.3 for an early metal's d and 0.7 for a metal's p."}, "notes": ["Our DFT code projects the states on free atoms' orbitals, made orthogonal by Löwdin's method, and our own script averages over energy, so counts and shares are approximate.", "A shell's centre is the mean energy of the middle 80% of its filled states, over all its element's atoms, and its marks are the means around their 10% and 90% points. Its count includes its share of the bonds, so a formally empty shell has one too.", "Energies are from the Fermi level, and states are counted down to −17 eV. A shell may have gaps between its marks, so its centre is a mean and needn't be a level. Weight in a distant band can pull a mark far out, and the centre too.", "Densities of states are of both spins, and are converged to about 5%, except beside narrow peaks and in dips. Those at the Fermi level are averaged over about 0.1 eV, so beside a steep edge they take in its tail.", "The rest of the states lies in shells that aren't named, such as most elements' outer s, or in no orbital, as between the atoms. Most metals' empty p shells aren't projected on, so their neighbours' counts and shares take in part of that weight.", "These states are calculated without spin–orbit coupling, which would split Se 4p."], "structure": {"cell": {"a": 6.792, "c": 18.623}, "sites": [["Nb", "3a", 0, 0, 0], ["Nb", "9e", 0.5, 0, 0], ["Se", "6c", 0, 0, 0.2415], ["S", "18h", 0.1667, 0.8333, 0.0812]], "relaxed_in": "r²SCAN+rVV10", "starting_structure": "a calculated one from the Alexandria database"}, "values": {"filled_shells": {"Nb 4d": {"electrons_per_atom": 4.0, "centre_eV": null, "lower_mark_eV": null, "upper_mark_eV": -0.5}, "Se 4p": {"electrons_per_atom": 4.3, "centre_eV": -3.31, "lower_mark_eV": -5.4, "upper_mark_eV": -1.4}, "S 3p": {"electrons_per_atom": 4.4, "centre_eV": -3.74, "lower_mark_eV": -5.5, "upper_mark_eV": -1.8}}, "states_at_the_fermi_level_per_eV_per_atom": 0.57, "mean_states_per_eV_per_atom_in_ranges_from_the_fermi_level": {"−1.5 to 0 eV": 0.3, "−0.3 to 0 eV": 0.49, "0 to 0.3 eV": 0.64, "0 to 1.5 eV": 0.56}, "shares_at_the_fermi_level_percent": {"Nb 4d": 70, "S 3p": 19, "Se 4p": 7, "the rest": 4}, "states_at_the_fermi_level_per_eV_per_atom_of_its_element": {"Nb 4d": 1.19, "Se 4p": 0.23, "S 3p": 0.22}}, "ground_state": {"method": "r²SCAN+rVV10", "program": "our DFT code", "energy_above_hull_meV_per_atom": 60, "magnetic_order": "none"}, "notes_on_the_results": {"notes": ["Part of Nb 4d lies far down, among the s bands, which pull its lower mark down to −9.5 eV, and can pull its centre too, which comes out at −3.71 eV, so neither is given as a value.", "Within 1.5 eV of the Fermi level the density of states, per eV and atom and averaged over about 0.1 eV, is highest (0.72) at the upper end of that range. Within 1.5 eV of the Fermi level it is lowest (0.14) at −1.10 eV."]}, "run_times": {"this_property": ["Our DFT code, r²SCAN+rVV10 single point with density of states (12 atoms, 7×7×7 k-mesh, 12×12×12 k-mesh for the density of states): 28 s on 16 vCPUs (AMD EPYC)."]}}